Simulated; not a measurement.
{"formula": "BiMnF5", "space_group": "C2/c", "property": "orbital make-up of the electronic states", "method": {"name": "r²SCAN+U (U = 1.7 eV on Mn), with Löwdin's projections of the states", "program": "our DFT code", "known_error": "In our tests on eleven compounds of Cr to Ni, VASP's U, which acts on other orbitals than our DFT code's, gave the d states 1 to 9 points more of the valence edge, in one made the lowest empty state another band's, and moved the d states' centre up by up to 0.4 eV and the anion's p down by up to 0.6 in the five where those were compared, while another choice of orbitals often changes a share by 10 to 60% of itself."}, "notes": ["Our DFT code projects the states on free atoms' orbitals, made orthogonal by Löwdin's method, and our own script averages over energy, so counts and shares are approximate.", "A shell's centre is the mean energy of the middle 80% of its filled states, over all its element's atoms, and its marks are the means around their 10% and 90% points. Its count includes its share of the bonds, so a formally empty shell has one too.", "What a shell has below the lowest energy that is counted, as in the 2s bands of N, O and F, is left out, so its count can be short.", "Energies are from the valence-band top, and states are counted down to −12 eV, or −17 for Bi 6s. A shell may have gaps between its marks, so its centre is a mean and needn't be a level. Weight in a distant band can pull a mark far out, and the centre too.", "The U lowers the filled states of the shell that it acts on and raises the empty ones, so these figures depend on its size.", "The shares of the highest filled and the lowest empty state are means over any states that are degenerate with them. Those within 0.3 eV can differ, since a flatter band nearby can outweigh that state.", "The rest of the states lies in shells that aren't named, such as most elements' outer s, or in no orbital, as between the atoms. Most metals' empty p shells aren't projected on, so their neighbours' counts and shares take in part of that weight.", "These states are calculated without spin–orbit coupling, which would split Bi 6p.", "The remaining notes are on the crystal's structure and ground state.", "In our tests on five chlorides and bromides, the gap in r²SCAN with a U was up to 1.5 eV too narrow. We have tested no fluoride, whose gap may be several eV too narrow.", "With spin–orbit coupling a gap in r²SCAN+U is usually too narrow, so it needn't be nearer the real one than the gap without.", "r²SCAN+U can choose the wrong magnetic order, or give one to a crystal that really has none."], "structure": {"cell": {"a": 6.92, "b": 6.984, "c": 7.633, "beta": 95.46}, "sites": [["Bi", "4e", 0, 0.4838, 0.25], ["Mn", "4a", 0, 0, 0], ["F", "4e", 0, 0.8678, 0.25], ["F", "8f", 0.1353, 0.2293, 0.1472], ["F", "8f", 0.1931, 0.4282, 0.505]], "relaxed_in": "r²SCAN+U (U = 1.7 eV on Mn)", "starting_structure": "a calculated one from the Alexandria database"}, "values": {"filled_shells": {"Bi 6s": {"electrons_per_atom": 1.9, "centre_eV": -8.7, "lower_mark_eV": -10.5, "upper_mark_eV": -2.2}, "Bi 6p": {"electrons_per_atom": 1.0, "centre_eV": -5.44, "lower_mark_eV": -6.2, "upper_mark_eV": -3.2}, "Mn 3d": {"electrons_per_atom": 5.1, "centre_eV": -1.7, "lower_mark_eV": -4.8, "upper_mark_eV": -0.2}, "F 2p": {"electrons_per_atom": 5.7, "centre_eV": -4.12, "lower_mark_eV": -5.8, "upper_mark_eV": -2.5}}, "shares_within_0.3_eV_of_the_valence_band_top_percent": {"Mn 3d": 68, "F 2p": 28, "Bi 6p": 1, "Bi 6s": 1, "the rest": 2}, "shares_within_0.3_eV_of_the_conduction_band_bottom_percent": {"Bi 6p": 76, "F 2p": 10, "Mn 3d": 1, "the rest": 13}, "shares_of_the_highest_filled_state_percent": {"Mn 3d": 66, "F 2p": 31, "Bi 6s": 1, "Bi 6p": 1, "the rest": 2}, "shares_of_the_lowest_empty_state_percent": {"Bi 6p": 72, "F 2p": 9, "Mn 3d": 2, "the rest": 16}}, "ground_state": {"method": "r²SCAN+U", "program": "our DFT code", "energy_above_hull_meV_per_atom": 60, "magnetic_order": "antiferromagnetic"}, "run_times": {"this_property": ["Our DFT code, r²SCAN+U single point with density of states (14 atoms, 100 k-points, 1,152-point k-mesh for the density of states, spin-polarised): 85 s on 16 vCPUs (AMD EPYC)."]}}